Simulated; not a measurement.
{"step": "Ni(CH2CHCH2)(Cp)* → Ni(CH2CHCH)(Cp)* + H*", "covered_by": "I*, 5 in the cell, or 4.8 a nm²", "abbreviations": {"Cp": "cyclopentadienyl, C5H5"}, "face": "δ-Ni₂Si(100)", "about": "Part of a network of reactions for the thermal atomic layer deposition of Ni2Si on itself. The slab was cut from the crystal at rev-vdW-DF2's lattice (a = 5.016, b = 3.715, c = 7.040 Å), and is 6.9 Å thick, with its lowest 44% of atoms held and Ni outermost. In rev-vdW-DF2 it had the lowest surface energy, by only 1 to 3%, of 57 endings of 9 low-index faces that aren't polar, each in its smallest cell, at chemical potentials midway between those of the film's equilibria with its two neighbouring solids. In rev-vdW-DF2's tests of this slab with Cl, CO and an adatom, a finer k-mesh than the energies' moved an energy of adsorption by up to 0.007 eV (0.5%), a wider cell (where the site was the same) by 0.009 eV (0.7%), and more held layers by 0.07 eV (5.0%), where the percentages are of those energies' mean size. The film is taken to be this form of the crystal, though it may grow in another, or be amorphous.", "method": "Plane-wave PAW DFT in our DFT code. rev-vdW-DF2 made the structures and vibrations, from starts that learned potentials proposed, and r²SCAN+rVV10, optB88-vdW and RPBE are single points on those structures. optB88-vdW is close kin to rev-vdW-DF2, so their agreement shows little. RPBE has no dispersion, so it binds large fragments too weakly, to the slab and to each other. A star marks what is adsorbed. Energies are electronic, with no zero-point energy unless they say so. PET-MAD ran with D3 dispersion. The slab is Ni48Si24, with its lowest 32 atoms held, in a cell of 1.05 nm² by 25 Å, with a dipole correction. Its k-mesh is 2×2 shifted for structures and 3×3 for energies, which are extrapolated from a Gaussian smearing of 0.2 eV. Each energy had a search for lower electronic states. rev-vdW-DF2's also tested for a magnet, and the other methods have spin only where it found one. In a bond or a structure the slab's atoms are marked (s) and the layer's (l), and z is from the slab's highest atom under the layer alone. Atoms count as bonded within 1.22 times the sum of their covalent radii plus 0.1 Å, and hollows of different stacking aren't told apart. Wavenumbers are with the slab held still, so by the reduced mass the stretch of a bond to one of its atoms is too low, by up to about half where that atom is much the lighter. The layer is held still too, so the stretch of a heavy atom's bond to one of its light atoms can be several times too low. The layer's copies are spectators, and whatever the equation names is added to them. Every structure has that same count, which stay whole on the slab but are arranged anew, and its energy is taken against the layer alone, as its own search arranged it, which needn't be the lowest way. What is added can squeeze the spectators into the rest of a small cell, which can cost more than on a wide face at this coverage. Only a metal atom that is added, bare or in a complex, may bond to spectators, and not if one of its ligands is their like. Any other bond to one counts as another species, and so as another step. Whether such a layer would form, or last at a process's temperature, isn't tested here. Each reactant and product is at its lowest found, in a cell of its own with the whole layer. But Ni(CH2CHCH2)(Cp)* was sought by landing the free molecule, so a lower form may lie behind a barrier. A path may pass through such a form, and the values still count from the given one.", "the_layer_alone_in_rev-vdW-DF2": {"copies_by_their_bonds": {"I to 2 Ni": 3, "I to 1 Ni and 1 Si": 2}}, "search": "The learned potential PET-MAD began 18 scans and 40 guesses with the bonds half made, tried tops in 64 further arrangements of the spectators, and refined the lowest. DFT tried 2 of its lowest paths, and a lower one may exist. Moves between sites, of the spectators too, are taken to be faster than the step.", "known_errors": ["Against 15 barriers of small molecules on Ru, Rh, Ir and NiAl, derived from measurements (three are those of functionals that match molecular beams, one of them RPBE), the mean absolute error was 0.41 eV (46% of the mean size) in rev-vdW-DF2, 0.50 (55%) in r²SCAN+rVV10, 0.35 (39%) in optB88-vdW and 0.16 (18%) in RPBE. On average rev-vdW-DF2 put the 7 from the gas 0.56 eV (77%) too low, the 5 splittings on the surface 0.29 eV (31%) too low and the 3 recombinations 0.28 eV (22%) too high. In rev-vdW-DF2, 29 differences between them of over 0.2 eV (0.87 on average) were 58% off, and 86% had the right sign. So rev-vdW-DF2 missed our pass mark (0.2 eV and 25%, with differences under 50% off and 85% right in sign). RPBE met it. Trends between faces are barely tested. No measured case had a halogen, a precursor or a large ligand, or was on Mo or a silicide.", "In all 26 whole reactions that were checked against tabulated enthalpies (of metal halides, carbonyls and RuO₄), all four methods put the way from the gaseous precursor to the film too far uphill, by a mean 1.6 to 1.9 eV a molecule (47% to 57% of the mean size). Their spread doesn't show this error, and how it's shared among the steps is unknown.", "That check is of clean faces. Among spectators only two values were checked, water's binding among O on Ru and CO's barrier to burning among O on Rh (with 0.44 of a layer, against the measured 0.5), and the mean absolute error was 0.18 eV (20% of the mean size) in rev-vdW-DF2, 0.33 (37%) in r²SCAN+rVV10, 0.18 (21%) in optB88-vdW and 0.27 (30%) in RPBE. These are too few for a pass.", "A lower arrangement may exist. A fragment that is no step's reactant has seldom had such a start.", "Of 161 random states and tops on covered faces, a search twice as long from another seed found one lower by over 0.1 eV for 29 (18%), by 1.12 eV at most, and only a higher one for 25. It found one for 1 of the 2 that had none.", "In 14 random cases with no spin in the narrower cells, VASP's r²SCAN+rVV10 gave the saddles' heights over their two ends within 0.008 eV of this program's on average (1.0% of their mean size), and 0.04 eV at worst."], "outcome": "The top is a saddle that was converged on DFT's forces, with a negative curvature along its mode. DFT relaxations from its two sides gave the structures before and after it. Those could stop at 0.05 eV/Å, so either may be a shelf and no true minimum.", "top_above_the_reactants_eV": {"covered": {"rev-vdW-DF2": 1.28, "r²SCAN+rVV10": 1.24, "optB88-vdW": 1.47, "RPBE": 1.98, "range": "0.74 eV, 50% of their mean size (0.23 eV without RPBE)"}, "clean": {"rev-vdW-DF2": 0.45, "r²SCAN+rVV10": 0.44, "optB88-vdW": 0.53, "RPBE": 0.53}}, "top_above_the_free_molecule_eV": {"covered": {"rev-vdW-DF2": 0.44, "r²SCAN+rVV10": 0.25, "optB88-vdW": 0.41, "RPBE": 2.61, "range": "2.36 eV, 254% of their mean size (0.19 eV without RPBE)", "signs": "agree"}, "clean": {"rev-vdW-DF2": -2.8, "r²SCAN+rVV10": -3.12, "optB88-vdW": -2.57, "RPBE": -0.76}}, "rise_of_the_top_from_the_clean_face_eV": {"rev-vdW-DF2": 3.25, "r²SCAN+rVV10": 3.37, "optB88-vdW": 2.99, "RPBE": 3.37, "range": "0.38 eV, 12% of their mean size (0.38 eV without RPBE)", "signs": "agree"}, "rates": {"about": "By transition-state theory, at kT/h over the highest in free energy of the top and the two sides, with no tunnelling, diffusion or count of equivalent paths. Where two fragments meet, a constant is per site, and is to be multiplied by both coverages. The adsorbate's atoms vibrate harmonically on a rigid slab, with imaginary modes and those under 50 cm⁻¹ raised to that, which understates the entropy of what is loosely bound. They leave out the layer's own vibrations and the entropy of its arrangements. The products apart have no energy here, so no rise to them is counted.", "°C": [200, 300, 400], "forward": {"rev-vdW-DF2_zero_point_change_to_the_top_eV": -0.15, "rev-vdW-DF2_prefactor_over_the_top_at_300_°C_per_s": "1.3e+12", "log10_rate_constant_per_s": {"rev-vdW-DF2": [0.0, 2.2, 3.7], "r²SCAN+rVV10": [0.5, 2.6, 4.0], "optB88-vdW": [-2.0, 0.5, 2.3], "RPBE": [-7.4, -4.0, -1.5], "range": [7.9, 6.6, 5.5], "range_without_RPBE": [2.5, 2.1, 1.7]}}, "from_the_gas": {"about": "Of an ideal gas that is trapped at every collision, and then either leaves or takes this step, on 15 sites a nm². It assumes a free way to where the path begins, which may be a ready hole in the layer, so the real chance may be orders of magnitude lower.", "collisions_per_site_and_s_at_10_Pa": [6300.0, 5700.0, 5300.0], "log10_chance_per_collision_if_the_way_in_is_free": {"rev-vdW-DF2": [-9.4, -8.6, -8.0], "r²SCAN+rVV10": [-7.4, -6.9, -6.6], "optB88-vdW": [-9.1, -8.4, -7.8], "RPBE": [-32.5, -27.6, -24.2], "range": [25.1, 20.7, 17.6], "range_without_RPBE": [2.0, 1.7, 1.4]}}}, "in_rev-vdW-DF2": {"apart": {"Ni(CH2CHCH2)(Cp)*": "C to 1 Ni"}, "along_the_path": {"before": {"eV_against_the_top_on_the_structures_mesh": -0.41, "parting_C2–H3_Å": 1.16, "bonded": "C to 1 Ni and 1 Si; H to 1 Ni"}, "top": {"eV_against_the_top_on_the_structures_mesh": 0.0, "parting_C2–H3_Å": 1.67, "bonded": "C to 1 Ni and 1 Si; H to 1 Ni"}, "after": {"eV_against_the_top_on_the_structures_mesh": -0.46, "parting_C2–H3_Å": 2.68, "bonded": "C to 1 Ni and 1 Si; H to 2 Ni"}}, "at_the_top": {"bonds_to_the_slab_Å": {"C2–Si(s)": [1.92], "C2–Ni(s)": [2.05], "H3–Ni(s)": [1.52]}, "own_bonds_Å": {"Ni1–C5": 2.03, "C2–C5": 1.46, "Ni1–C7": 1.99, "C5–C7": 1.41, "Ni1–C10": 2.17, "Ni1–C12": 2.14, "C10–C12": 1.44, "Ni1–C14": 2.1, "C12–C14": 1.41, "Ni1–C16": 2.09, "C14–C16": 1.44, "Ni1–C18": 2.18, "C10–C18": 1.42, "C16–C18": 1.42}, "bader_charge_e": -0.48, "bader_charges_e": {"Ni1": 0.54, "C2": -0.75, "C5": -0.08, "C7": -0.13, "C10": -0.12, "C12": -0.11, "C14": -0.09, "C16": -0.1, "C18": -0.09}, "work_function_eV": {"the_layer_alone": 5.03, "with_it": 4.39}, "wavenumbers_cm-1": "873i 46 64 80 88 104 125 147 226 250 284 314 356 402 430 458 547 558 563 581 728 775 785 806 811 835 869 885 894 918 932 962 985 1010 1040 1042 1066 1114 1215 1243 1246 1319 1333 1362 1395 1429 1461 1774 2951 2983 2992 3090 3123 3133 3140 3147 3153", "to_the_nearest_spectators_Å": ["H4–I(l) 2.63", "H11–I(l) 2.86", "H13–I(l) 3.06"], "structure_Å": "Ni1 0.00 0.00 2.58; C2 -0.22 -2.34 0.91; H3 -1.30 -3.60 0.69; H4 0.58 -3.03 1.20; C5 -0.87 -1.77 2.08; H6 -0.83 -2.40 2.98; C7 -1.79 -0.70 2.06; H8 -2.49 -0.57 2.88; H9 -2.13 -0.29 1.10; C10 1.55 0.98 3.73; H11 2.57 1.19 3.41; C12 0.43 1.87 3.53; H13 0.48 2.83 3.02; C14 -0.71 1.26 4.10; H15 -1.72 1.67 4.11; C16 -0.30 -0.01 4.65; H17 -0.95 -0.73 5.13; C18 1.10 -0.16 4.45; H19 1.71 -1.01 4.75; Si(s) 0.38 -1.33 -0.61; Ni(s) -1.19 -3.09 -0.74; I(l) 2.15 -5.07 1.79; I(l) 4.45 2.53 1.73; I(l) -2.19 3.79 1.86"}}, "notes": ["Ni(CH2CHCH2)(Cp)* is bound differently on the clean face (Ni to 3 Ni and 2 Si; C to 2 Ni; C to 1 Ni (×5)), so the two faces' values are of unlike states.", "The two faces' tops are bound in unlike ways, so their difference includes a change of path.", "In RPBE the reactant lies above the free molecule at this structure, so barriers and rates from that state mean little there."], "doubts": ["Some of these results are doubtful; see the notes after them."], "notes_on_the_results": {"doubts": ["Ni(CH2CHCH2)(Cp)* on the clean face has a ring that lies on the slab, and holds its Ni by only one carbon, so it's well on the way to splitting."]}, "run_times": ["a search for a fragment's layers with the learned potential PET-MAD (82 atoms): 1,012 s on 16 vCPUs (AMD EPYC).", "anneals by molecular dynamics, and relaxations with a learned potential, and not DFT (77 atoms): 121 s on one shared H100.", "relaxations with a learned potential, and not DFT (77 atoms): 2 s on one shared H100.", "rev-vdW-DF2 relaxation of a slab in our DFT code, 5 runs (77 atoms): 65 to 91 s each on 16 vCPUs (AMD EPYC).", "rev-vdW-DF2 single point on a slab in our DFT code, with a search for lower electronic states, 4 runs (77 to 96 atoms): 33 to 542 s each on 16 vCPUs (AMD EPYC, Intel Xeon).", "a search for a fragment's poses with the learned potential PET-MAD (91 atoms): 1,487 s on 16 vCPUs (AMD EPYC).", "a search for a step's saddles with the learned potential PET-MAD, 2 runs (91 to 96 atoms): 1,036 to 3,014 s each on 16 vCPUs (AMD EPYC, Intel Xeon).", "a search for a fragment's poses among spectators with the learned potential PET-MAD (96 atoms): 1,381 s on 16 vCPUs (Intel Xeon).", "rev-vdW-DF2 search for a saddle and its ends in our DFT code, with the learned potential PET-MAD choosing the steps (96 atoms): 766 s on 16 vCPUs (AMD EPYC).", "r²SCAN+rVV10 single point on a slab in our DFT code, with a search for lower electronic states, 2 runs (77 to 96 atoms): 239 to 502 s each on 16 vCPUs (Intel Xeon).", "optB88-vdW single point on a slab in our DFT code, with a search for lower electronic states, 2 runs (77 to 96 atoms): 53 to 92 s each on 16 vCPUs (Intel Xeon).", "RPBE single point on a slab in our DFT code, with a search for lower electronic states, 2 runs (77 to 96 atoms): 54 to 92 s each on 16 vCPUs (AMD EPYC, Intel Xeon).", "rev-vdW-DF2 force constants of an adsorbate by finite differences in our DFT code, 4 runs (96 atoms): 449 to 836 s each on 16 vCPUs (AMD EPYC, Intel Xeon)."]}